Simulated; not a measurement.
{"formula": "SiTeCl", "space_group": "C2/m", "property": "spin–orbit splittings at the band edges", "method": {"name": "r²SCAN with spin–orbit coupling", "program": "dft", "known_error": "In our tests on 11 semiconductors with no atom heavier than tellurium, r²SCAN's split-off energies were typically 5% under the measured ones (in Carrier and Wei, arXiv:cond-mat/0403409), while its gaps are usually too narrow, and its spin splittings have had only one test against measurement (Sakano et al., arXiv:1205.3005)."}, "notes": ["The bands, and so the gap, were made self-consistent with spin–orbit coupling, with no atom moved.", "The crystal has an inversion, which with time reversal keeps every level twofold, so no band's spins are split.", "Coordinates of k are in the reciprocal axes of the conventional cell.", "The remaining notes are on the crystal's structure and ground state.", "The gap in r²SCAN+rVV10 is typically 20 to 30% too narrow, by our tests."], "caution": "The crystal's structure or ground state is in some doubt; see the notes after the results.", "structure": {"cell": {"a": 16.649, "b": 3.804, "c": 6.65, "beta": 118.86}, "sites": [["Si", "4i", 0.0771, 0, 0.139], ["Te", "4i", 0.3838, 0, 0.5837], ["Cl", "4i", 0.1517, 0, 0.9658]], "relaxed_in": "r²SCAN+rVV10", "starting_structure": "a calculated one from the Alexandria database"}, "values": {"r²SCAN_gap_without_the_coupling_eV": 1.71, "r²SCAN_gap_with_the_coupling_eV": 1.68, "valence_top_at": "zone-boundary point k = (0, 0, 0.5)", "conduction_bottom_at": "near k = (0.98, 0.49, −0.49)", "valence_spin_splitting_meV": 0, "valence_spin_splitting_coefficient_α_eV_Å": 0, "conduction_spin_splitting_meV": 0, "conduction_spin_splitting_coefficient_α_eV_Å": 0}, "ground_state": {"method": "r²SCAN+rVV10", "program": "dft", "energy_above_hull_meV_per_atom": 43, "magnetic_order": "none"}, "notes_on_the_results": {"notes": ["Without the coupling, neither edge is a threefold level that lies clear of the other bands, so no split-off energy is given.", "The remaining notes are on the crystal's structure and ground state.", "The crystal's relaxation moved far from the starting structure."]}, "run_times": {"this_property": ["r²SCAN single point, 2 runs (6 atoms): 9 s (48 k-points) and 14 s (200 k-points) on 4 vCPUs (Intel Xeon).", "r²SCAN single point with band energies, 3 runs (6 atoms, 48 k-points): from 8 s (bands at 41 k-points) to 22 s (bands at 116 k-points) on 4 vCPUs (Intel Xeon), summing to 42 s.", "r²SCAN+SOC single point with band energies (6 atoms, 48 k-points, with a search for the band edges over many further k-points): 12 s on 16 vCPUs (Intel Xeon).", "Together these used 7.5 vCPU-minutes."]}}